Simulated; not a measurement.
{"formula": "Pd5Ge", "space_group": "C2/m", "property": "plasma frequency and Fermi velocity", "method": {"name": "r²SCAN", "program": "The DFT code and BoltzTraP2 26.3.1", "known_error": "In our tests on 28 metals, its plasma frequencies missed the measured ones by 13% in the median and were mostly too high, most of all in the magnets Fe and FeSn, at 1.7 and 2.6 times the measured."}, "notes": ["BoltzTraP2 interpolated the bands from 1664 irreducible k-points. The sums over the Fermi surface are at 300 K, without spin–orbit coupling. The plasma frequency is Drude's, unscreened. All electrons are taken to have one mean free path λ, which isn't calculated. Correlations that make electrons heavier are left out."], "caution": "The crystal's structure or ground state is in some doubt; see the notes after the results.", "values": {"plasma_frequency_eV": 5.2, "rms_fermi_velocity_1e5_m_per_s": 5.3, "resistivity_times_mean_free_path_1e-16_ohm_m2": 10.3, "lowest_plasma_frequency_eV": 4.53, "highest_plasma_frequency_eV": 5.53, "resistivity_times_mean_free_path_along_best_axis_1e-16_ohm_m2": 8.35, "resistivity_times_mean_free_path_along_worst_axis_1e-16_ohm_m2": 13.9}, "structure": {"cell": {"a": 9.028, "b": 4.262, "c": 5.405, "beta": 120.54}, "sites": [["Pd", "2a", 0, 0, 0], ["Pd", "4i", 0.309, 0, 0.6758], ["Pd", "4i", 0.3573, 0, 0.2086], ["Ge", "2c", 0, 0, 0.5]], "relaxed_in": "r²SCAN", "starting_structure": "a calculated one from the Alexandria database"}, "ground_state": {"method": "r²SCAN", "program": "dft", "energy_above_hull_meV_per_atom": 38, "magnetic_order": "none"}, "notes_on_the_results": {"notes": ["The plasma frequency is 5.53 eV along b, 5.48 at 24° from [101] and 4.53 at 7° from [10−1], with a root mean square of 5.20. On their own k-mesh, these sums have 0.55 states per eV and atom at the Fermi level.", "The resistivity times λ is 8.35 × 10⁻¹⁶ Ω m² along b, 10.2 at 22° from the normal to the ab plane and 13.9 along [10−1], with a harmonic mean of 10.3.", "The remaining notes are on the crystal's structure and ground state.", "The crystal lies 38 meV per atom above another structure of this formula, one from the Materials Project in space group C2/m too but with its atoms arranged differently."]}, "run_times": {"this_property": ["r²SCAN single point with band energies (6 atoms, 480 k-points, bands at 238 k-points): 22 s on 4 vCPUs (AMD EPYC).", "r²SCAN single point with band energies, 5 runs (6 atoms, 480 k-points): from 10 s to 19 s (both of those: bands at 320 k-points) on 16 vCPUs, summing to 71 s.", "BoltzTraP2, band interpolation and Boltzmann transport, 3 runs (6 atoms, 5 bands): from 9 s (238 irreducible k-points) to 18 s (1,664 irreducible k-points) on 4 vCPUs (Intel Xeon), summing to 36 s.", "Together these used 23 vCPU-minutes."]}}